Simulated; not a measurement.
{"series": "A metal's adatom takes a ligand from the terrace and desorbs (the metal and its face: Ti on Ti(0001); the element that it takes: F; its other ligands, which are O atoms: 0; the atoms of that element on the cell's terrace: 1)", "what_changes": "the atoms of that element that it already has", "about": "These values are gathered from the members' own records, and the series may have further members that aren't given here. A pair of members is compared in the methods that have both. The methods disagree on it if two put it in opposite orders, each by more than any stated margin, and it's otherwise too close to tell if one is within that margin. Signs are counted likewise. A percentage is null where the mean size is within the margin. Agreement between methods doesn't show that they're right.", "quantities": [{"quantity": "the barrier to the ligand's uptake, from the lowest earlier minimum, in eV", "methods_and_checks": ["Plane-wave PAW DFT on slabs in the DFT code, with no zero-point terms. A learned potential proposed the structures, r²SCAN+rVV10 converged them, and any other method is a single point on those. This sort of step hasn't been checked against measurements. In a related check of 14 measured bonds of H, O, Cl and I atoms to metals, r²SCAN+rVV10 overbound by a mean 12% (28% in the four with a halogen), where RPBE erred by 5%. The methods' agreement is therefore also counted without them. Each member's path starts from just one arrangement. So a difference of several tenths of an eV, or as much as a barrier itself, may only reflect the side from which the ligand comes, or a missed path."], "members": [{"member": "0", "note": "Its own record lists a doubt. The barrier counts from before a move of 2.9 Å to the path's start, whose own saddle wasn't located. ", "r²SCAN+rVV10": 0.39, "rev-vdW-DF2": 0.47, "RPBE": 0.42}, {"member": "1", "note": "Its own record lists a doubt.", "r²SCAN+rVV10": 0.52, "rev-vdW-DF2": 0.47, "RPBE": 0.3}, {"member": "2", "note": "Its own record lists a doubt.", "r²SCAN+rVV10": 0.63, "rev-vdW-DF2": 0.67, "RPBE": 0.61}, {"member": "3", "note": "Its own record lists a doubt. The barrier counts from before a move of 1.9 Å to the path's start, whose own saddle wasn't located. ", "r²SCAN+rVV10": 0.59, "rev-vdW-DF2": 0.64, "RPBE": 0.56}], "agreement": {"margin": 0.03, "rev-vdW-DF2 against r²SCAN+rVV10": {"on_each_member's_sign": {"agree": 4, "disagree": 0}, "on_each_pair's_order": {"agree": 4, "disagree": 0, "too_close_to_tell": 2}, "mean_difference": 0.03, "mean_absolute_difference_as_percent_of_the_mean_size": 10.3, "mean_absolute_difference_in_changes_between_members_as_percent_of_their_mean_size": 50.6}, "RPBE against r²SCAN+rVV10": {"on_each_member's_sign": {"agree": 4, "disagree": 0}, "on_each_pair's_order": {"agree": 5, "disagree": 1}, "mean_difference": -0.06, "mean_absolute_difference_as_percent_of_the_mean_size": 14.1, "mean_absolute_difference_in_changes_between_members_as_percent_of_their_mean_size": 96.2}}}, {"quantity": "the reaction energy of the ligand's uptake, to the lowest adsorbed product found, in eV", "methods_and_checks": ["Plane-wave PAW DFT on slabs in the DFT code, with no zero-point terms. A learned potential proposed the structures, r²SCAN+rVV10 converged them, and any other method is a single point on those. This sort of step hasn't been checked against measurements. In a related check of 14 measured bonds of H, O, Cl and I atoms to metals, r²SCAN+rVV10 overbound by a mean 12% (28% in the four with a halogen), where RPBE erred by 5%. The methods' agreement is therefore also counted without them."], "members": [{"member": "0", "note": "Its own record lists a doubt.", "r²SCAN+rVV10": 0.32, "rev-vdW-DF2": 0.29, "RPBE": 0.26}, {"member": "1", "note": "Its own record lists a doubt.", "r²SCAN+rVV10": 0.2, "rev-vdW-DF2": 0.18, "RPBE": 0.03}, {"member": "2", "note": "Its own record lists a doubt.", "r²SCAN+rVV10": 0.53, "rev-vdW-DF2": 0.55, "RPBE": 0.53}, {"member": "3", "note": "Its own record lists a doubt.", "r²SCAN+rVV10": 0.33, "rev-vdW-DF2": 0.17, "RPBE": -0.01}], "agreement": {"margin": 0.03, "rev-vdW-DF2 against r²SCAN+rVV10": {"on_each_member's_sign": {"agree": 4, "disagree": 0}, "on_each_pair's_order": {"agree": 4, "disagree": 0, "too_close_to_tell": 2}, "mean_difference": -0.0475, "mean_absolute_difference_as_percent_of_the_mean_size": 16.7, "mean_absolute_difference_in_changes_between_members_as_percent_of_their_mean_size": 55.0}, "RPBE against r²SCAN+rVV10": {"on_each_member's_sign": {"agree": 2, "disagree": 0, "too_close_to_tell": 2}, "on_each_pair's_order": {"agree": 4, "disagree": 1, "too_close_to_tell": 1}, "mean_difference": -0.143, "mean_absolute_difference_as_percent_of_the_mean_size": 41.3, "mean_absolute_difference_in_changes_between_members_as_percent_of_their_mean_size": 113.0}}}, {"quantity": "the desorption energy of the lowest adsorbed product found, in eV", "methods_and_checks": ["Plane-wave PAW DFT on slabs in the DFT code, with no zero-point terms. A learned potential proposed the structures, r²SCAN+rVV10 converged them, and any other method is a single point on those. This sort of step hasn't been checked against measurements. In a related check of 14 measured bonds of H, O, Cl and I atoms to metals, r²SCAN+rVV10 overbound by a mean 12% (28% in the four with a halogen), where RPBE erred by 5%. The methods' agreement is therefore also counted without them."], "members": [{"member": "0", "note": "Its own record lists a doubt.", "r²SCAN+rVV10": 4.15, "rev-vdW-DF2": 4.5, "RPBE": 3.65}, {"member": "1", "note": "Its own record lists a doubt.", "r²SCAN+rVV10": 4.07, "rev-vdW-DF2": 4.3, "RPBE": 3.24}, {"member": "2", "note": "Its own record lists a doubt.", "r²SCAN+rVV10": 3.68, "rev-vdW-DF2": 3.77, "RPBE": 2.39}, {"member": "3", "note": "Its own record lists a doubt.", "r²SCAN+rVV10": 3.81, "rev-vdW-DF2": 3.91, "RPBE": 2.32}], "agreement": {"margin": 0.03, "rev-vdW-DF2 against r²SCAN+rVV10": {"on_each_member's_sign": {"agree": 4, "disagree": 0}, "on_each_pair's_order": {"agree": 6, "disagree": 0}, "mean_difference": 0.192, "mean_absolute_difference_as_percent_of_the_mean_size": 4.9, "mean_absolute_difference_in_changes_between_members_as_percent_of_their_mean_size": 54.5}, "RPBE against r²SCAN+rVV10": {"on_each_member's_sign": {"agree": 4, "disagree": 0}, "on_each_pair's_order": {"agree": 5, "disagree": 1}, "mean_difference": -1.03, "mean_absolute_difference_as_percent_of_the_mean_size": 26.2, "mean_absolute_difference_in_changes_between_members_as_percent_of_their_mean_size": 205.4}}}, {"quantity": "the reaction energy, to the product in the gas, in eV", "methods_and_checks": ["Plane-wave PAW DFT on slabs in the DFT code, with no zero-point terms. A learned potential proposed the structures, r²SCAN+rVV10 converged them, and any other method is a single point on those. This sort of step hasn't been checked against measurements. In a related check of 14 measured bonds of H, O, Cl and I atoms to metals, r²SCAN+rVV10 overbound by a mean 12% (28% in the four with a halogen), where RPBE erred by 5%. The methods' agreement is therefore also counted without them."], "members": [{"member": "0", "note": "Its own record lists a doubt.", "r²SCAN+rVV10": 4.48, "rev-vdW-DF2": 4.79, "RPBE": 3.91}, {"member": "1", "note": "Its own record lists a doubt.", "r²SCAN+rVV10": 4.27, "rev-vdW-DF2": 4.48, "RPBE": 3.27}, {"member": "2", "note": "Its own record lists a doubt.", "r²SCAN+rVV10": 4.21, "rev-vdW-DF2": 4.32, "RPBE": 2.92}, {"member": "3", "note": "Its own record lists a doubt.", "r²SCAN+rVV10": 4.14, "rev-vdW-DF2": 4.09, "RPBE": 2.31}], "agreement": {"margin": 0.03, "rev-vdW-DF2 against r²SCAN+rVV10": {"on_each_member's_sign": {"agree": 4, "disagree": 0}, "on_each_pair's_order": {"agree": 6, "disagree": 0}, "mean_difference": 0.145, "mean_absolute_difference_as_percent_of_the_mean_size": 4.0, "mean_absolute_difference_in_changes_between_members_as_percent_of_their_mean_size": 109.3}, "RPBE against r²SCAN+rVV10": {"on_each_member's_sign": {"agree": 4, "disagree": 0}, "on_each_pair's_order": {"agree": 6, "disagree": 0}, "mean_difference": -1.17, "mean_absolute_difference_as_percent_of_the_mean_size": 27.4, "mean_absolute_difference_in_changes_between_members_as_percent_of_their_mean_size": 376.9}}}]}